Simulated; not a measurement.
{"formula": "Ga2O3", "crystal": "α-Ga2O3", "space_group": "R-3c", "property": "how much a point defect lowers the lattice thermal conductivity", "of": {"defect": "a vacancy on Ga's site", "site": "12c (0, 0, 0.1448)", "charge": -3, "unpaired_electrons": 0, "masses_amu": {"Ga": 69.7}, "1e20_per_cm3_as_percent_of_the_atoms": 0.097}, "series": ["Defects on Ga's site in α-Ga2O3, at a charge of −3, as scatterers of heat", "A vacancy on Ga's site in α-Ga2O3, at each charge, as a scatterer of heat", "A vacancy on Ga's site in different crystals, at a charge of −3, as a scatterer of heat"], "method": {"programs": "VASP 6.6.1 for the forces, phono3py 4.13 for three-phonon scattering and the Boltzmann equation, FourPhonon 1.3 for four-phonon scattering, and our own scripts for the sum over the three lowest branches, isotope scattering (by Tamura's formula), relaxations, force constants and T-matrix", "steps": ["The defect was relaxed in r²SCAN from only 3 starting structures, which ended within 0.01 eV of each other, and the lowest was kept, so a lower structure may have been missed. Its charge and spin were chosen to give a closed shell, and we haven't checked that this charge is the stable one at any Fermi level.", "It was relaxed in r²SCAN in supercells of 80 and 160 sites, and from r²SCAN's structure in HSE06 and in PBEsol in 80, each at that method's own lattice constants, in a uniform background charge. Its distances and stretching constants are given for the large supercell in r²SCAN, and for the small one in the other two.", "In each of those, force constants were calculated for the first neighbours of the vacant site, and for any far-moved or spin-bearing atoms and their neighbours, by moves of ±0.02 Å, with symmetry used for equivalent atoms. In r²SCAN's small supercell that was done for the nearest 10 atoms, out to about the second neighbours, and every method takes the outer ones' part from there. In r²SCAN's large supercell it was also done for 15 atoms at the ends of the bonds beyond those that the strain weakens most, and every method takes their part from there. HSE06 and PBEsol take the change from the small supercell to the large one from r²SCAN. Further out, to about 8 Å, the change in the force constants comes from the defect's strain and the pure crystal's third-order constants.", "Each phonon's rate of scattering is the T-matrix's, which holds to all orders for one defect in an endless crystal (after Mingo and others, 2010). It's averaged over the defect's orientations, multiplied by the concentration, and added to the phonon's other rates. A rate that is given for a frequency is a weighted mean over the phonons within about 12% of it, each scaled to it as the fourth power (or within about 20% and as the square, for the pure crystal's). So near a sharp resonance it can be far from the rate at that very frequency. Mass and bonds interfere, so their separate parts don't add up to the whole. A resonance here is a frequency at which one scattering channel's phase shift rises through an odd multiple of π/2, where that channel scatters as strongly as it can. It may be sharp or very broad, and is counted only if the shift goes on by at least 0.1π before it falls back. The shifts are found with the crystal's spectrum smoothed over about 0.2% of its highest frequency, so a resonance that needs a sharper feature of that spectrum, such as a flat band's edge, isn't counted. In 200 tests on coarser grids of frequencies and wavevectors, 96% gave the same result within 3%. In the others the lowest resonance moved by up to 60%, or was found on only one grid.", "The pure crystal was relaxed in each method, at 0 K and with no thermal expansion. HSE06's was relaxed in r²SCAN with the hybrid's change in the forces and stress added, as found in a supercell of 80 atoms.", "Its harmonic force constants come from moving each atom by ±0.02 Å, in r²SCAN in a supercell of 160 atoms. HSE06's and PBEsol's are those, plus the method's own difference from r²SCAN in 80 atoms. Each supercell has one k-point, away from Γ, and a cutoff of 420 eV. The dipoles' long-range part has VASP's Born charges in PBEsol, and the electronic permittivity in r²SCAN from our DFT code. It's multiplied by 1.05 in HSE06 and 0.90 in PBEsol, as fitted to their distant force constants.", "Its third- and fourth-order constants were fitted to the forces in small, randomly shaken supercells, in r²SCAN and in PBEsol. HSE06 has no fit of its own. It takes r²SCAN's, with the third order multiplied by 0.96, the ratio of the two methods' cubic forces in one shaken supercell.", "The conductivity is the lattice's alone, with three-phonon, four-phonon and natural isotope scattering, and is a mean over directions unless one is named. Relaxation times were summed over a mesh of 2,535 wavevectors, except in the three lowest branches, which our own script summed over 6,000 distinct ones that crowd towards Γ. There the three- and four-phonon rates are interpolated, with the three-phonon ones near Γ calculated on meshes two and four times as fine. For longer waves than were calculated, both are taken to fall as the square of the frequency. What the full solution of the Boltzmann equation adds to the relaxation times' result was taken from a mesh of 441 wavevectors, and the tunnelling between branches was added."], "known_error": "This method missed our pass mark against measurements at 300 K. For 11 impurities that give few free carriers, r²SCAN's added thermal resistivity is typically off by a factor of 1.6, either way, where the mark was 1.5. The worst three are off by 2.5 to 3, and the conductivity itself typically by 22%. Of 21 pairs of their samples that differ clearly, 15 are in the right order. A twelfth impurity gave no result. No oxide is in that check. It's much worse for dopants that give free carriers. For five in Si, 3C-SiC and GaN, the measured added resistivity is typically four times r²SCAN's, and can be far more, probably because the carriers' own scattering is left out. So these values aren't those of a crystal with that many free carriers. The change in the force constants is cut off beyond the nearest atoms, in every method alike. Against r²SCAN's own forces for a frozen sound wave, on ten dopants, that put the bonds' part of the scattering off by about 10% in the middle of the acoustic band, and by a typical factor of 1.5 (2.7 at worst) at the lowest frequencies tested, either way. Against published calculations of 12 defects, r²SCAN's added resistivity is within 40% for nine. For three shallow dopants it's about two to four times smaller than theirs, which we haven't explained."}, "results": {"r²SCAN": {"mean_conductivity_at_300_K_without_free_carriers_W_per_m_K": {"pure": 16.2, "1e17 per cm³": 16.2, "1e18 per cm³": 16.1, "1e19 per cm³": 15.7, "1e20 per cm³": 13.1, "1e21 per cm³": 7.13}, "defects_per_cm3_that_lower_it_by": {"a tenth": 4.1e+19, "half": 6.9e+20}, "with_1e20_defects_per_cm3": {"fall_at_300_K_percent": 19, "added_thermal_resistivity_at_300_K_m_K_per_kW": 15, "other_conductivities_W_per_m_K": {"across c, at 300 K": {"pure": 16.4, "with_defects": 13.4}, "along c, at 300 K": {"pure": 15.7, "with_defects": 12.4}, "at 200 K": {"pure": 28.0, "with_defects": 19.9}, "at 400 K": {"pure": 11.6, "with_defects": 9.92}, "at 600 K": {"pure": 7.45, "with_defects": 6.79}, "with boundaries that limit free paths to 20 nm, at 300 K": {"pure": 5.98, "with_defects": 5.06}, "with boundaries that limit free paths to 100 nm, at 300 K": {"pure": 9.24, "with_defects": 7.37}, "with boundaries that limit free paths to 1000 nm, at 300 K": {"pure": 13.1, "with_defects": 10.3}}, "below_which_half_of_the_heat_is_carried_by_relaxation_times_at_300_K": {"frequency_THz": {"pure": 2.6}, "free_path_nm": {"pure": 65}}, "mean_scattering_rates_of_phonons_at_300_K_per_ns": {"1.5 THz": {"by_the_defects": 3.1, "in_the_pure_crystal": 40}, "2 THz": {"by_the_defects": 9.7, "in_the_pure_crystal": 70}, "3 THz": {"by_the_defects": 82, "in_the_pure_crystal": 180}, "4 THz": {"by_the_defects": 130, "in_the_pure_crystal": 370}, "6 THz": {"by_the_defects": 130, "in_the_pure_crystal": 420}, "8 THz": {"by_the_defects": 200, "in_the_pure_crystal": 850}}}, "lowest_resonance": {"frequency_THz": 4.0}, "the_neighbours_of_the_empty_site": [{"to": "3 O", "distance_Å": 2.08}, {"to": "3 O", "distance_Å": 2.24}], "Ga's_neighbours_in_the_pure_crystal": [{"to": "3 O", "distance_Å": 1.93, "stretching_constant_eV_per_Å2": 6.8}, {"to": "3 O", "distance_Å": 2.07, "stretching_constant_eV_per_Å2": 1.5}]}, "HSE06": {"mean_conductivity_at_300_K_without_free_carriers_W_per_m_K": {"pure": 14.6, "1e17 per cm³": 14.6, "1e18 per cm³": 14.5, "1e19 per cm³": 14.1, "1e20 per cm³": 11.7, "1e21 per cm³": 6.4}, "defects_per_cm3_that_lower_it_by": {"a tenth": 4e+19, "half": 6.8e+20}, "with_1e20_defects_per_cm3": {"fall_at_300_K_percent": 20, "added_thermal_resistivity_at_300_K_m_K_per_kW": 17, "other_conductivities_W_per_m_K": {"across c, at 300 K": {"pure": 14.7, "with_defects": 11.9}, "along c, at 300 K": {"pure": 14.4, "with_defects": 11.3}, "at 200 K": {"pure": 24.8, "with_defects": 17.5}, "at 400 K": {"pure": 10.4, "with_defects": 8.94}, "at 600 K": {"pure": 6.83, "with_defects": 6.2}, "with boundaries that limit free paths to 20 nm, at 300 K": {"pure": 5.68, "with_defects": 4.82}, "with boundaries that limit free paths to 100 nm, at 300 K": {"pure": 8.57, "with_defects": 6.84}, "with boundaries that limit free paths to 1000 nm, at 300 K": {"pure": 11.9, "with_defects": 9.32}}, "below_which_half_of_the_heat_is_carried_by_relaxation_times_at_300_K": {"frequency_THz": {"pure": 2.6}, "free_path_nm": {"pure": 58}}, "mean_scattering_rates_of_phonons_at_300_K_per_ns": {"1.5 THz": {"by_the_defects": 4.1, "in_the_pure_crystal": 47}, "2 THz": {"by_the_defects": 13, "in_the_pure_crystal": 82}, "3 THz": {"by_the_defects": 130, "in_the_pure_crystal": 220}, "4 THz": {"by_the_defects": 130, "in_the_pure_crystal": 420}, "6 THz": {"by_the_defects": 140, "in_the_pure_crystal": 470}, "8 THz": {"by_the_defects": 210, "in_the_pure_crystal": 980}}}, "lowest_resonance": {"frequency_THz": 3.3}, "the_neighbours_of_the_empty_site": [{"to": "3 O", "distance_Å": 2.08}, {"to": "3 O", "distance_Å": 2.22}], "Ga's_neighbours_in_the_pure_crystal": [{"to": "3 O", "distance_Å": 1.92, "stretching_constant_eV_per_Å2": 6.3}, {"to": "3 O", "distance_Å": 2.08, "stretching_constant_eV_per_Å2": 1.1}]}, "PBEsol": {"mean_conductivity_at_300_K_without_free_carriers_W_per_m_K": {"pure": 15.1, "1e17 per cm³": 15.1, "1e18 per cm³": 15.0, "1e19 per cm³": 14.7, "1e20 per cm³": 12.3, "1e21 per cm³": 6.83}, "defects_per_cm3_that_lower_it_by": {"a tenth": 4.4e+19, "half": 7.4e+20}, "with_1e20_defects_per_cm3": {"fall_at_300_K_percent": 18, "added_thermal_resistivity_at_300_K_m_K_per_kW": 15, "other_conductivities_W_per_m_K": {"across c, at 300 K": {"pure": 15.4, "with_defects": 12.7}, "along c, at 300 K": {"pure": 14.4, "with_defects": 11.5}, "at 200 K": {"pure": 26.0, "with_defects": 18.8}, "at 400 K": {"pure": 10.8, "with_defects": 9.31}, "at 600 K": {"pure": 6.99, "with_defects": 6.39}, "with boundaries that limit free paths to 20 nm, at 300 K": {"pure": 5.72, "with_defects": 4.87}, "with boundaries that limit free paths to 100 nm, at 300 K": {"pure": 8.75, "with_defects": 7.06}, "with boundaries that limit free paths to 1000 nm, at 300 K": {"pure": 12.3, "with_defects": 9.77}}, "below_which_half_of_the_heat_is_carried_by_relaxation_times_at_300_K": {"frequency_THz": {"pure": 2.5}, "free_path_nm": {"pure": 62}}, "mean_scattering_rates_of_phonons_at_300_K_per_ns": {"1.5 THz": {"by_the_defects": 3.1, "in_the_pure_crystal": 43}, "2 THz": {"by_the_defects": 10, "in_the_pure_crystal": 75}, "3 THz": {"by_the_defects": 90, "in_the_pure_crystal": 200}, "4 THz": {"by_the_defects": 120, "in_the_pure_crystal": 380}, "6 THz": {"by_the_defects": 130, "in_the_pure_crystal": 420}, "8 THz": {"by_the_defects": 190, "in_the_pure_crystal": 940}}}, "lowest_resonance": {"frequency_THz": 3.8}, "the_neighbours_of_the_empty_site": [{"to": "3 O", "distance_Å": 2.06}, {"to": "3 O", "distance_Å": 2.22}], "Ga's_neighbours_in_the_pure_crystal": [{"to": "3 O", "distance_Å": 1.93, "stretching_constant_eV_per_Å2": 6.1}, {"to": "3 O", "distance_Å": 2.08, "stretching_constant_eV_per_Å2": 1.3}]}}, "agreement": "At 300 K, 1e20 of these defects per cm³ lower the mean conductivity by 19% in r²SCAN, 20% in HSE06 and 18% in PBEsol. So the methods agree closely on the added resistivity, whose largest value is 1.14 times the smallest. The lowest resonance is at 4.0 THz in r²SCAN, 3.3 THz in HSE06 and 3.8 THz in PBEsol.", "structure": {"host": {"cell_in_Å": {"r²SCAN": {"a": 4.996, "c": 13.465}, "HSE06": {"a": 4.986, "c": 13.454}, "PBEsol": {"a": 5.004, "c": 13.452}}, "sites_in_r²SCAN": [["Ga", "12c", 0.0, 0.0, 0.1448], ["O", "18e", 0.3033, 0.0, 0.25]], "starting_structure": "a measured one from the Crystallography Open Database"}, "nearby_atoms_in_r²SCAN_in_Å_from_the_empty_site_with_x_along_a_and_y_in_the_plane_of_a_and_b": [["O", 1.09, 1.53, -0.89], ["O", -1.87, 0.18, -0.89], ["O", 0.78, -1.71, -0.89], ["O", 1.61, -0.03, 1.55], ["O", -0.78, 1.4, 1.55], ["O", -0.83, -1.38, 1.55], ["Ga", 0.0, 0.0, 2.62], ["Ga", -2.33, 1.35, 0.56], ["Ga", 0.0, -2.69, 0.56], ["Ga", 2.33, 1.35, 0.56], ["Ga", -2.47, -1.41, -1.61], ["Ga", 0.01, 2.84, -1.61], ["Ga", 2.46, -1.43, -1.61]]}, "notes": {"on all the methods": ["These values are for this defect alone, spread at random, with no clusters or precipitates. The higher concentrations may be far more than the crystal can dissolve.", "A charged defect comes with free carriers or with other defects that balance its charge, and their own scattering is left out, as is any heat that carriers conduct. For a shallow dopant, the free carriers can scatter more than the dopant does.", "The charge's pull on the ions is included only within the supercell. In 16 tests in r²SCAN, carrying it on to 11 Å by Coulomb's law typically raised the added resistivity by about 10% (from −4 to +21%), so it's probably a little low here, unless other charges screen that pull. The rates at the lowest frequencies typically rose by half, and at most nearly threefold, while some others fell. In 56 more tests it moved the lowest resonance by over 10% in about a tenth, and at most by a factor of two.", "Spin–orbit coupling is left out.", "In r²SCAN, the added resistivity at 1e20 per cm³ changes by 1.3% without the finest mesh of wavevectors, by relaxation times, and by 94% if the second neighbours' own force constants come from the strain alone. So the change in the bonds reaches far, and some of it probably lies beyond the atoms that were moved.", "One of the pure crystal's shear moduli can be found from its long waves in two ways, which elasticity requires to agree. As speeds of sound, they differ by 13% in r²SCAN, probably from errors in the supercell's most distant force constants. ", "The pure crystal's own force constants and scattering rates were calculated once beforehand, in 842 core-hours, which the runs below leave out.", "VASP prints its BRMIX warning once in a charged cell's first, rough run, since that starts from neutral atoms' density. That one is harmless."]}, "run_times": ["r²SCAN relaxation in VASP, 6 runs (79 atoms): 245 to 1,655 s each on 16 vCPUs (AMD EPYC, Intel Xeon).", "r²SCAN force constants in VASP (79 atoms): 2,622 s on 16 vCPUs (AMD EPYC).", "the change in the force constants, and the supercell's stability, 5 runs: 2 s each on 4 vCPUs (AMD EPYC, Intel Xeon).", "r²SCAN relaxation in VASP (159 atoms): 1,879 s on 32 vCPUs (AMD EPYC).", "r²SCAN force constants in VASP, 7 runs (159 atoms): 1,682 to 3,293 s each on 32 vCPUs (AMD EPYC, Intel Xeon).", "the T-matrix, and the Boltzmann equation in phono3py, 3 runs: 233 to 276 s each on 16 vCPUs (AMD EPYC, Intel Xeon).", "the scattering's phase shifts, for any resonances, 3 runs: 104 to 136 s each on 16 vCPUs (AMD EPYC, Intel Xeon).", "HSE06 relaxation in VASP (79 atoms): 1,513 s on 32 vCPUs (AMD EPYC).", "HSE06 force constants in VASP, 2 runs (79 atoms): 2,137 to 2,872 s each on 32 vCPUs (AMD EPYC, Intel Xeon).", "PBEsol relaxation in VASP (79 atoms): 236 s on 16 vCPUs (Intel Xeon).", "PBEsol force constants in VASP (79 atoms): 683 s on 16 vCPUs (Intel Xeon)."]}